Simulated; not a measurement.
{"formula": "Ba2EuNbO6", "space_group": "C2/c", "property": "band gap", "method": {"name": "HSE06, without phonons or spin–orbit coupling", "program": "dft", "known_error": "We have no test on trivalent europium, whose empty 4f level may set the gap, and in our tests on three chalcogenides of divalent europium, whose gaps start from 4f levels, HSE06 was 1 to 1.5 eV narrower than the measured gap."}, "notes": ["Whether the gap is direct is left open, since the calculated cell is nearly 2 copies of a smaller one, whose bands it folds together.", "HSE06 with spin–orbit coupling isn't set up here for magnets.", "Spin–orbit coupling, which is left out, splits a partly filled f shell, and may change this gap markedly.", "The remaining notes are on the crystal's structure and ground state.", "The crystal's structure is within 0.1 Å of space group C2/m.", "r²SCAN puts Eu's filled 4f levels too high, which narrows the gap of a compound of divalent Eu or closes it, and its volume can be 5% too small. It also binds trivalent Eu too weakly, by about 0.6 eV for each Eu atom beyond its usual error, in our test against measurement.", "r²SCAN can choose the wrong magnetic order, or give one to a crystal that really has none."], "caution": "The crystal's structure or ground state is in some doubt; see the notes after the results.", "structure": {"cell": {"a": 10.459, "b": 6, "c": 10.416, "beta": 108.93}, "sites": [["Ba", "8f", 0.1231, 0.2493, 0.6243], ["Eu", "4c", 0.25, 0.25, 0], ["Nb", "4e", 0, 0.249, 0.25], ["O", "8f", 0.1007, 0.0141, 0.3802], ["O", "8f", 0.1019, 0.484, 0.3788], ["O", "8f", 0.1428, 0.2468, 0.1606]], "relaxed_in": "r²SCAN", "starting_structure": "a calculated one from the Materials Project"}, "values": {"band_gap_eV": 3.71, "gap_type": null, "least_direct_gap_eV": null, "band_gap_with_spin_orbit_eV": null}, "ground_state": {"method": "r²SCAN", "program": "dft", "energy_above_hull_meV_per_atom": 0, "band_gap_eV": 0.61, "magnetic_order": "ferromagnetic", "kind_of_order_is_decided_in_this_method": false}, "notes_on_the_results": {"notes": ["The remaining notes are on the crystal's structure and ground state.", "The crystal's relaxation began in space group I4/m with 10 atoms in the primitive cell, and didn't keep that symmetry.", "Its Eu has a moment of about 6 μB, which marks it as trivalent, or nearly so. The real trivalent ion has no moment in its ground state, since its orbital moment, which is left out here, cancels its spin. r²SCAN also puts its one empty majority-spin 4f level at or just above the Fermi level, which closes any real gap or makes it far too narrow."]}, "run_times": {"this_property": ["HSE06 single point with band energies (20 atoms, 24 k-points, bands at 12 k-points, spin-polarised): 4.2 min on 16 vCPUs (Intel Xeon)."]}}